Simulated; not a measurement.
{"conductor": "Mo (bcc)", "grain_boundary": "asymmetric 52.2° boundary (3 -4 0)/(2 -11 10) (Σ75)", "guest": "Cl", "series": ["Cl at the asymmetric 52.2° boundary (3 -4 0)/(2 -11 10) (Σ75) of Mo (bcc)", "1.34 guests per nm² at the asymmetric 52.2° boundary (3 -4 0)/(2 -11 10) (Σ75) of Mo (bcc)"], "method_of_the_energies": "Plane-wave PAW DFT in our DFT code, at 0 K, without vibrations or spin–orbit coupling. The periodic cell has 296 atoms, and two boundaries about 16 Å apart, which an inversion makes alike. r²SCAN relaxed its atoms (to 0.015 eV/Å, on a coarser mesh, and without the program's test for saddles) and its third vector. The energies are single points on a mesh of 14 k-points in the whole zone, in a single layer along the normal, with a Gaussian smearing of 0.15 eV extrapolated to none, and with the search for lower electronic states on. Those in PBEsol and RPBE are on r²SCAN's structures, scaled evenly to each method's own bulk volume. The plane waves fade out smoothly around 540 eV in r²SCAN, 510 eV in PBEsol and 510 eV in RPBE. The segregation energy is the mean cost of moving a guest to the boundary from the perfect crystal, so a negative one favours the boundary. In the perfect crystal the guest has the lowest of 3 forms that r²SCAN relaxed, in holes that a learned potential proposed or in an atom's place. That cell is fixed, and has 144 sites and 64 k-points. Any of the host's atoms that are gained or lost count at the bulk's energy. The clean boundary has the same cutoffs and k-points.", "method_of_the_resistance": "Landauer transmission at zero bias between two semi-infinite perfect crystals, from plane-wave PAW DFT in our DFT code, in r²SCAN, PBEsol and LAK (the meta-GGA of Lebeda, Aschebrock and Kümmel), all on one structure. The junction's potential comes from a slab of 437 atoms, with about 15 Å or more of each crystal, k-points that span 38 Å or more, a Gaussian smearing of 0.1 eV and no search for lower electronic states. Each crystal's potential comes from a bulk run of its own. The plane waves fade out smoothly around 540 eV in r²SCAN, 510 eV in PBEsol and 570 eV in LAK. The conductance per area, G, is averaged over the electrons' energies at 300 K, with the atoms at rest, and is summed over 32 inequivalent k-points in r²SCAN, on a fixed mesh of 10×6. With G₁ and G₂ the perfect crystals' ballistic conductances, the specific resistance is 1/G − (1/G₁ + 1/G₂)/2, a formula that takes the arriving electrons' directions to be randomised. 1 fΩ m² is 10⁻¹⁵ Ω m². The junction is one boundary of the periodic cell, cut midway to the next on each side, and not relaxed again. The program's second, refined self-consistent run was left out.", "structure_found_by": "The clean boundary is the lowest that r²SCAN relaxed after a search on learned potentials. Each of its repeats was given 2 guests. 2 independent searches, and one more from their best, made 3,966 trials on the learned NEP89 and PET-MAD-XS, many with annealing, that varied the guests' places and the host's atoms. The learned PET-MAD ranked the best, and another learned potential annealed the lowest again. r²SCAN relaxed 9 candidates, and this is the lowest that ended soundly, as the relaxation's mesh ranked them. No larger repeat was tried, and the search kept the boundary to a layer about 10 Å thick. The host could rebuild, so the added resistance includes any change of the host's own form, and the segregation energy any gain that the clean boundary's search had missed.", "tests": "For three lone O and C atoms at such boundaries in Ru and Cu, finer meshes at the boundary changed the segregation energy by at most 0.025 eV (2.5%). A finer sum over k-points, with 15 Å of each crystal in place of 11, changed the added resistance by at most 3% of itself. Thicker grains weren't tested with a guest. Without one, grains about 1.7 times as thick changed the resistance by 7% in MoSi2, by 4% in Cu and by under 2% in seven other conductors. On 15 ordered grain boundaries in 11 conductors, 25 Å of each crystal in the slab changed the resistance by at most 0.5%. As a second code, SIESTA with TBtrans repeated 21 of our smaller general boundaries and faults in PBEsol, on the same structures and by the same formula. Of those, 9 had guests, and all were drawn at random. Our DFT code's whole resistance differed from SIESTA's by a median 0.9%, and by at most 19%.", "lab_check": "We found no usable measurement of what a known amount of an impurity adds to a boundary's resistance. On elemental metals' clean boundaries this method missed its lab check, as in earlier studies, since real polycrystals resisted up to several times as much. These energies haven't been compared with measurements.", "geometry": {"chosen": "At random, from the boundaries with unlike planes on the two sides that fit a small periodic cell, are turned by over 15° and lie over 10° from a symmetric one, leaving out those near Σ3 to Σ11. It stands for a general boundary, but isn't a draw from a real film's.", "lower grain": {"plane": "(3 -4 0)", "along_x": "[0 0 -1]"}, "upper grain": {"plane": "(2 -11 10)", "along_x": "[-1 -2 -2]"}, "disorientation_deg": 52.2, "that_smallest_equivalent_rotation's_axis_from_the_boundary's_normal_deg": 90, "sigma": 75, "largest_strain_of_either_grain_in_the_plane_percent": 0.0, "r²SCAN_lattice_constants_A": [3.151, 3.151, 3.151]}, "doubts": ["Some of these results are doubtful; see the notes after them."], "guests_per_nm2": 1.34, "segregation_energy_eV": {"r²SCAN": -2.98, "PBEsol": -2.58, "RPBE": -2.66}, "resistance": {"r²SCAN": {"specific_resistance_fOhm_m2": 0.995, "conductance_per_fOhm_m2": 0.5424, "perfect_crystal's_ballistic_conductance_per_fOhm_m2": {"lower grain": 1.19, "upper grain": 1.17}, "percent_of_channels_reflected": {"lower grain": 54.3, "upper grain": 53.6}, "percent_that_must_reflect_for_want_of_a_channel_at_the_same_wavevector_of_this_cell": {"lower grain": 6.0, "upper grain": 4.0}, "change_in_the_resistance_on_every_other_k_point_percent": 0.7}, "PBEsol": {"specific_resistance_fOhm_m2": 0.95, "conductance_per_fOhm_m2": 0.5643, "perfect_crystal's_ballistic_conductance_per_fOhm_m2": {"lower grain": 1.22, "upper grain": 1.21}, "percent_of_channels_reflected": {"lower grain": 53.9, "upper grain": 53.2}, "percent_that_must_reflect_for_want_of_a_channel_at_the_same_wavevector_of_this_cell": {"lower grain": 5.0, "upper grain": 4.0}, "change_in_the_resistance_on_every_other_k_point_percent": 0.7}, "LAK": {"specific_resistance_fOhm_m2": 1.05, "conductance_per_fOhm_m2": 0.5169, "perfect_crystal's_ballistic_conductance_per_fOhm_m2": {"lower grain": 1.15, "upper grain": 1.13}, "percent_of_channels_reflected": {"lower grain": 54.9, "upper grain": 54.2}, "percent_that_must_reflect_for_want_of_a_channel_at_the_same_wavevector_of_this_cell": {"lower grain": 6.0, "upper grain": 4.0}, "change_in_the_resistance_on_every_other_k_point_percent": 0.7}}, "its_range_across_methods_as_percent_of_their_mean": 10.5, "resistivity_that_one_such_boundary_across_a_line_every_10_nm_would_add_uOhm_cm": {"r²SCAN": 9.95, "PBEsol": 9.5, "LAK": 10.5}, "the_clean_boundary": {"r²SCAN_energy_J_m2": 2.03, "specific_resistance_fOhm_m2": {"r²SCAN": 0.945, "PBEsol": 0.906, "LAK": 0.999}}, "added_resistance": {"fOhm_m2": {"r²SCAN": 0.05, "PBEsol": 0.044, "LAK": 0.056}, "as_percent_of_the_clean": {"r²SCAN": 5.3, "PBEsol": 4.8, "LAK": 5.6}, "agreement": "Every method has the resistance rise.", "fOhm_m2_on_every_other_k_point": {"r²SCAN": 0.06, "PBEsol": 0.051, "LAK": 0.066}}, "the_boundary": {"about": "In r²SCAN, against the perfect crystal with as many atoms. An atom is disturbed if its dozen or so nearest neighbours lie, as a root mean square, over 0.27 Å from their places on either side. Those counts, the distances and the holes are of the host's atoms alone. A guest's neighbours reach to 1.25 times its shortest bond to another element, allowing for the atoms' sizes.", "guests": [{"height_over_the_boundary's_plane_A": -0.3, "neighbours_A": [["Mo", 2.35], ["Mo", 2.37], ["Mo", 2.41], ["Mo", 2.57], ["Cl", 2.71], ["Mo", 2.89]], "Voronoi_volume_A3": 16.9, "Bader_charge_e": -0.78}, {"height_over_the_boundary's_plane_A": 0.2, "neighbours_A": [["Mo", 2.38], ["Mo", 2.41], ["Mo", 2.5], ["Mo", 2.57]], "Voronoi_volume_A3": 17.9, "Bader_charge_e": -0.75}], "the_guest_in_the_bulk": {"sort": "in an atom's place", "neighbours_A": [["Mo", 2.48], ["Mo", 2.48], ["Mo", 2.49], ["Mo", 2.49], ["Mo", 2.75], ["Mo", 3.05], ["Mo", 3.06], ["Mo", 3.06], ["Mo", 3.06]], "Voronoi_volume_A3": 15.7, "Bader_charge_e": -0.8}, "host's_atoms_gained_by_each_repeat": -1, "with_the_guests": {"repeat's_area_A2": 148.9, "excess_volume_A3_per_A2": 0.45, "disturbed_atoms_per_nm2": 35.6, "thickness_of_their_layer_A": 6.2, "change_in_pairs_within_3.8_A_per_nm2": {"Mo–Mo": -14.1}, "shortest_distances_A": {"Mo–Mo": {"here": 2.45, "in_the_bulk": 2.73}}, "roomiest_hole's_distance_to_its_atoms_A": {"here": 2.81, "in_the_bulk": 1.76}}, "clean": {"repeat's_area_A2": 148.9, "excess_volume_A3_per_A2": 0.23, "disturbed_atoms_per_nm2": 31.6, "thickness_of_their_layer_A": 5.2, "change_in_pairs_within_3.8_A_per_nm2": {"Mo–Mo": -7.4}, "shortest_distances_A": {"Mo–Mo": {"here": 2.39, "in_the_bulk": 2.73}}, "roomiest_hole's_distance_to_its_atoms_A": {"here": 2.23, "in_the_bulk": 1.76}}}, "structure": {"repeat_in_the_plane_A": [[9.4523, 0.0, 0.0], [-3.1508, 15.7539, 0.0]], "lower_crystal": {"fills_the_heights_below_A": -0.158, "vectors_A": [[-3.1508, 0.0, 0.0], [0.0, -15.7539, 0.0], [1.5754, -2.2055, 0.3151]], "atoms_A": [["Mo", 4.726, 7.877, 0.0]]}, "atoms_between_A": [["Mo", 4.726, 7.882, -0.01], ["Mo", -1.575, 7.877, 0.0], ["Mo", 1.575, 7.872, 0.01], ["Mo", 3.18, 5.665, 0.303], ["Mo", 0.027, 5.661, 0.307], ["Mo", 6.328, 5.666, 0.311], ["Mo", 4.762, 3.455, 0.615], ["Mo", 1.611, 3.46, 0.616], ["Mo", 7.911, 3.455, 0.622], ["Mo", 3.171, 1.242, 0.933], ["Mo", 6.313, 1.246, 0.936], ["Mo", 0.013, 1.242, 0.939], ["Mo", 4.704, 14.806, 1.273], ["Mo", -1.592, 14.804, 1.274], ["Mo", 1.556, 14.808, 1.288], ["Mo", 6.262, 12.635, 1.584], ["Mo", -0.04, 12.628, 1.594], ["Mo", 3.106, 12.623, 1.6], ["Mo", -1.62, 10.417, 1.886], ["Mo", 4.682, 10.422, 1.894], ["Mo", 1.534, 10.419, 1.898], ["Mo", 6.281, 8.198, 2.19], ["Mo", -0.003, 8.185, 2.193], ["Mo", 3.141, 8.201, 2.197], ["Mo", 4.771, 5.983, 2.523], ["Mo", 7.907, 5.978, 2.531], ["Mo", 1.616, 5.968, 2.535], ["Mo", 3.207, 3.772, 2.792], ["Mo", 6.361, 3.773, 2.803], ["Mo", 0.061, 3.78, 2.804], ["Mo", 1.624, 1.546, 3.098], ["Mo", 7.909, 1.535, 3.124], ["Mo", 4.772, 1.551, 3.126], ["Mo", 6.256, 15.102, 3.519], ["Mo", 3.098, 15.101, 3.538], ["Mo", -0.036, 15.101, 3.539], ["Mo", -1.652, 12.951, 3.819], ["Mo", 4.648, 12.966, 3.823], ["Mo", 1.495, 12.969, 3.851], ["Mo", 6.209, 10.783, 4.053], ["Mo", -0.083, 10.767, 4.067], ["Mo", 3.058, 10.747, 4.088], ["Mo", -1.608, 8.505, 4.328], ["Mo", 4.685, 8.504, 4.37], ["Mo", 1.582, 8.475, 4.387], ["Mo", 3.207, 6.267, 4.686], ["Mo", 6.363, 6.258, 4.715], ["Mo", 0.047, 6.233, 4.788], ["Mo", 4.855, 4.094, 4.989], ["Mo", 8.028, 4.051, 5.014], ["Mo", 1.722, 4.064, 5.022], ["Mo", 0.155, 1.868, 5.182], ["Mo", 3.292, 1.875, 5.205], ["Mo", 6.421, 1.857, 5.227], ["Mo", -1.73, 15.407, 5.776], ["Mo", 4.524, 15.353, 5.883], ["Mo", 1.397, 15.368, 6.008], ["Mo", 2.931, 13.233, 6.135], ["Mo", 6.12, 13.295, 6.135], ["Mo", -0.213, 13.262, 6.186], ["Mo", 4.551, 11.077, 6.223], ["Mo", 1.396, 11.017, 6.231], ["Mo", -1.783, 11.053, 6.248], ["Mo", -0.11, 8.793, 6.34], ["Mo", 6.238, 8.84, 6.401], ["Mo", 3.133, 8.798, 6.532], ["Mo", 1.577, 6.423, 6.962], ["Mo", 3.512, 4.253, 7.199], ["Mo", 6.715, 4.239, 7.246], ["Cl", 6.443, 6.598, 7.263], ["Mo", 8.288, 1.85, 7.267], ["Mo", 0.341, 4.099, 7.321], ["Mo", 2.042, 1.918, 7.323], ["Mo", 5.167, 2.196, 7.381], ["Cl", 3.788, 6.736, 7.787], ["Mo", -0.766, 6.605, 7.949], ["Mo", 1.14, 8.897, 8.449], ["Mo", -1.546, 9.511, 8.495], ["Mo", 2.726, 11.068, 8.502], ["Mo", 5.316, 10.211, 8.53], ["Mo", 4.268, 13.241, 8.539], ["Mo", 0.026, 11.716, 8.56], ["Mo", 6.864, 12.428, 8.569], ["Mo", 1.57, 13.938, 8.639], ["Mo", -1.064, 14.719, 8.653], ["Mo", 5.771, 15.422, 8.804], ["Mo", 6.255, 0.322, 9.028], ["Mo", 3.574, 1.034, 9.289], ["Mo", 0.823, 1.927, 9.489], ["Mo", 7.668, 2.714, 9.514], ["Mo", 5.071, 3.41, 9.635], ["Mo", 2.427, 4.062, 9.66], ["Mo", -0.151, 4.884, 9.825], ["Mo", 6.688, 5.599, 9.967], ["Mo", 4.104, 6.31, 10.142], ["Mo", 1.492, 7.009, 10.205], ["Mo", -1.115, 7.797, 10.354], ["Mo", 5.728, 8.506, 10.423], ["Mo", 3.149, 9.244, 10.493], ["Mo", 0.531, 10.046, 10.667], ["Mo", -2.102, 10.76, 10.724], ["Mo", 4.726, 11.492, 10.753], ["Mo", 2.104, 12.243, 10.814], ["Mo", -0.55, 12.966, 10.879], ["Mo", 6.278, 13.702, 10.938], ["Mo", 3.647, 14.422, 11.04], ["Mo", 0.991, 15.113, 11.178], ["Mo", 1.492, 0.091, 11.323], ["Mo", 8.289, 0.826, 11.433], ["Mo", 5.67, 1.558, 11.551], ["Mo", 3.032, 2.294, 11.681], ["Mo", 0.389, 3.048, 11.82], ["Mo", 7.22, 3.784, 11.9], ["Mo", 4.592, 4.497, 12.014], ["Mo", 1.987, 5.232, 12.127], ["Mo", -0.623, 5.985, 12.257], ["Mo", 6.218, 6.72, 12.365], ["Mo", 3.606, 7.454, 12.461], ["Mo", 1.002, 8.204, 12.576], ["Mo", -1.622, 8.96, 12.692], ["Mo", 5.22, 9.687, 12.765], ["Mo", 2.619, 10.43, 12.86], ["Mo", -0.017, 11.186, 12.967], ["Mo", 6.797, 11.929, 13.044], ["Mo", 4.173, 12.645, 13.127], ["Mo", 1.541, 13.372, 13.226], ["Mo", -1.099, 14.109, 13.328], ["Mo", 5.71, 14.829, 13.429], ["Mo", 3.07, 15.553, 13.544], ["Mo", 3.594, 0.529, 13.66], ["Mo", 0.95, 1.258, 13.768], ["Mo", 7.767, 1.984, 13.889], ["Mo", 5.143, 2.72, 14.001], ["Mo", 2.521, 3.457, 14.105], ["Mo", -0.109, 4.194, 14.22], ["Mo", 6.718, 4.932, 14.319], ["Mo", 4.106, 5.669, 14.43], ["Mo", 1.498, 6.412, 14.532], ["Mo", -1.119, 7.155, 14.65], ["Mo", 5.71, 7.897, 14.748], ["Mo", 3.101, 8.644, 14.851], ["Mo", 0.487, 9.387, 14.963], ["Mo", 7.31, 10.125, 15.059], ["Mo", 4.69, 10.868, 15.161], ["Mo", 2.068, 11.601, 15.258], ["Mo", -0.562, 12.332, 15.362], ["Mo", 6.262, 13.065, 15.467], ["Mo", 3.627, 13.793, 15.567], ["Mo", 0.993, 14.519, 15.679], ["Mo", -1.644, 15.246, 15.786]], "upper_crystal": {"fills_the_heights_above_A": 15.839, "vectors_A": [[-9.4523, 0.0, 0.0], [3.1508, -15.7539, 0.0], [-2.6256, 0.7352, 0.105]], "atoms_A": [["Mo", 1.507, -0.508, 15.786]]}}, "notes_on_the_results": {"doubts": ["The host has changed its form, which the added resistance includes. With the guests taken out again, r²SCAN relaxes it to 2.63 eV a repeat above the clean form, where it has 0.947 fΩ m² against the clean form's 0.945.", "Fewer than two of the independent searches ended on a form that r²SCAN puts within 0.03 J/m² of this one, so a lower one may well exist."]}, "run_times": ["search for the boundary's low forms, on the learned potentials NEP89, PET-MAD-XS and PET-MAD, 3 runs: 4,684 to 4,710 s each on 32 vCPUs (AMD EPYC).", "anneals by molecular dynamics, and relaxations with a learned potential, and not DFT (298 atoms): 650 s on one shared H100.", "r²SCAN relaxation of a form of the boundary, in our DFT code, 9 runs (294 to 298 atoms): 384 to 1,681 s each on 32 vCPUs (AMD EPYC, AMD EPYC 9755, Intel Xeon).", "r²SCAN single points of the grains' perfect crystals, in our DFT code, 2 runs (1 atoms): 7 to 11 s each on one H200.", "r²SCAN relaxation of the clean boundary, in our DFT code (294 atoms): 13 s on one H200.", "relaxations of the guest in the perfect crystal's holes, on the learned potential PET-MAD (145 atoms): 78 s on 32 vCPUs (Intel Xeon).", "r²SCAN relaxation of the guest in the perfect crystal, in our DFT code, 3 runs (144 to 145 atoms): 16 to 19 s each on one H200.", "r²SCAN single point of the perfect supercell, in our DFT code, 2 runs (144 atoms): 8 to 79 s each on one H200.", "r²SCAN single point of the guest in the perfect crystal, in our DFT code (144 atoms): 98 s on one H200.", "PBEsol relaxation of the bulk, in our DFT code (1 atoms): 7 s on 16 vCPUs (AMD EPYC).", "PBEsol single point of the guest in the perfect crystal, in our DFT code (144 atoms): 73 s on one H200.", "PBEsol single point of the perfect supercell, in our DFT code (144 atoms): 38 s on one H200.", "RPBE relaxation of the bulk, in our DFT code (1 atoms): 9 s on 16 vCPUs (AMD EPYC).", "RPBE single point of the guest in the perfect crystal, in our DFT code (144 atoms): 61 s on one H200.", "RPBE single point of the perfect supercell, in our DFT code (144 atoms): 38 s on one H200.", "r²SCAN single point of the bicrystal with its guests, in our DFT code (296 atoms): 197 s on one H100.", "PBEsol single point of the bicrystal with its guests, in our DFT code (296 atoms): 98 s on one H100.", "PBEsol single points of the grains' perfect crystals, in our DFT code (1 atoms): 12 s on one H200.", "RPBE single point of the bicrystal with its guests, in our DFT code (296 atoms): 101 s on one H100.", "RPBE single points of the grains' perfect crystals, in our DFT code (1 atoms): 12 s on one H200.", "r²SCAN single point of the bicrystal, in our DFT code (294 atoms): 154 s on one H200.", "PBEsol single point of the bicrystal, in our DFT code (294 atoms): 83 s on one H200.", "RPBE single point of the bicrystal, in our DFT code (294 atoms): 97 s on one H100.", "r²SCAN transmission in our DFT code, 2 runs (435 to 437 atoms): 879 to 967 s each on one H100.", "PBEsol transmission in our DFT code (437 atoms): 798 s on one H100.", "LAK transmission in our DFT code (437 atoms): 984 s on one H100.", "r²SCAN transmission in our DFT code (436 atoms): 521 s on one H200.", "PBEsol transmission in our DFT code (436 atoms): 451 s on one H200.", "LAK transmission in our DFT code (436 atoms): 591 s on one H200.", "r²SCAN relaxation of the boundary with its guests taken out again, in our DFT code (292 atoms): 34 s on one H100."]}